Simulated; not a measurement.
{"formula": "La3Au4Zn4", "space_group": "Immm", "property": "plasma frequency and Fermi velocity", "method": {"name": "r²SCAN", "program": "The DFT code and BoltzTraP2 26.3.1", "known_error": "In our tests on 28 metals, its plasma frequencies missed the measured ones by 13% in the median and were mostly too high, most of all in the magnets Fe and FeSn, at 1.7 and 2.6 times the measured."}, "notes": ["BoltzTraP2 interpolated the bands from 1149 irreducible k-points. The sums over the Fermi surface are at 300 K, without spin–orbit coupling. The plasma frequency is Drude's, unscreened. All electrons are taken to have one mean free path λ, which isn't calculated. Correlations that make electrons heavier are left out."], "structure": {"cell": {"a": 3.983, "b": 4.479, "c": 27.557}, "sites": [["La", "2a", 0, 0, 0], ["La", "4j", 0.5, 0, 0.3519], ["Au", "4i", 0, 0, 0.4485], ["Au", "4j", 0.5, 0, 0.1926], ["Zn", "4i", 0, 0, 0.2537], ["Zn", "4j", 0.5, 0, 0.0978]], "relaxed_in": "r²SCAN", "starting_structure": "a calculated one from the Alexandria database"}, "values": {"plasma_frequency_eV": 4.29, "rms_fermi_velocity_1e5_m_per_s": 5.43, "resistivity_times_mean_free_path_1e-16_ohm_m2": 15.3, "lowest_plasma_frequency_eV": 3.26, "highest_plasma_frequency_eV": 4.84, "resistivity_times_mean_free_path_along_best_axis_1e-16_ohm_m2": 12.1, "resistivity_times_mean_free_path_along_worst_axis_1e-16_ohm_m2": 26.6}, "ground_state": {"method": "r²SCAN", "program": "dft", "energy_above_hull_meV_per_atom": 5, "magnetic_order": "none"}, "notes_on_the_results": {"notes": ["The plasma frequency is 4.84 eV along a, 4.60 along b and 3.26 along c, with a root mean square of 4.29. On their own k-mesh, these sums have 0.53 states per eV and atom at the Fermi level.", "The resistivity times λ is 12.1 × 10⁻¹⁶ Ω m² along a, 13.2 along b and 26.6 along c, with a harmonic mean of 15.3."]}, "run_times": {"this_property": ["r²SCAN single point with band energies, 8 runs (11 atoms, 200 k-points): from 10 s (bands at 174 k-points) to 58 s (bands at 320 k-points) on 16 vCPUs, summing to 4.4 min.", "BoltzTraP2, band interpolation and Boltzmann transport, 4 runs (11 atoms, 11 bands): from 7 s (67 irreducible k-points) to 15 s (1,149 irreducible k-points) on 4 vCPUs (AMD EPYC), summing to 37 s.", "Together these used 72 vCPU-minutes."]}}